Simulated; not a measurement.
{"formula": "KEuPSe4", "space_group": "P2_1/m", "property": "the gap in a hybrid made for molecules, with unscreened exchange at long range", "method": {"name": "a long-range corrected hybrid, starting from the crystal as relaxed in r²SCAN+rVV10", "program": "our DFT code", "settings": {"hybrid": "LC-wPBE"}, "run_in": "LC-ωPBE", "as_run": ["Our DFT code calculated the crystal as relaxed in r²SCAN+rVV10, with no atom moved and in its magnetic order, in LC-ωPBE, which has no exact exchange at short range and 100% at long range, on PBE."], "in_general": "CAM-B3LYP (Yanai et al., 2004) and LC-ωPBE (Vydrov and Scuseria, 2006) lack a crystal's screening. Spin–orbit coupling and zero-point motion are left out. Allowing for those, in our tests CAM-B3LYP's gaps were 1 to 3 eV too wide in semiconductors and main-group oxides, and LC-ωPBE's 4 to 5, reaching 5 and 7 with partly filled d shells. CAM-B3LYP was within about 1 eV in alkali halides and alkaline-earth fluorides. Our DFT code gives the levels and the moments. Our own scripts find the band edges, taking levels between the k-mesh's points from a like hybrid of shorter range.", "caveats": ["With divalent europium a hybrid's gap can depend on the code. In HSE06, on the same structures of 18 such crystals, VASP's gap was 6 to about 75% narrower than that of our DFT code, with a median of 13%. The difference was mostly about 0.2 eV, so it matters most in narrow gaps. Our DFT code is probably nearer to HSE06's own result, since its all-electron and PAW gaps agreed within 3% in three such crystals, though no independent code has confirmed that."]}, "notes": ["Our DFT code calculated the crystal as relaxed in r²SCAN+rVV10, with no atom moved and in its magnetic order, in LC-ωPBE, which has no exact exchange at short range and 100% at long range, on PBE."], "structure": {"cell": {"a": 6.797, "b": 6.902, "c": 8.912, "beta": 107.77}, "sites": [["K", "2e", 0.2266, 0.25, 0.4308], ["Eu", "2e", 0.2715, 0.25, 0.9512], ["P", "2e", 0.702, 0.25, 0.8044], ["Se", "2e", 0.8787, 0.25, 0.0586], ["Se", "2e", 0.9021, 0.25, 0.6514], ["Se", "4f", 0.4938, 0.5042, 0.7583]], "relaxed_in": "r²SCAN+rVV10", "starting_structure": "a measured one from the Crystallography Open Database"}, "values": {"band_gap_by_LC-ωPBE_in_eV": 6.64}, "notes_on_the_results": {"notes": ["Band gap (LC-ωPBE): 6.64 eV, indirect. The least direct gap is 6.70 eV. That is in the zone of the magnetic cell, which is twice as large as the crystal's primitive cell and folds its bands. r²SCAN+rVV10's own gap is 0.16 eV, and direct. With divalent europium this gap depends on the code: VASP's is usually narrower than our DFT code's.", "Moments in LC-ωPBE: Eu 6.90 (6.83 before) μB, with a net moment of 0.00 μB per formula unit."]}, "run_times": {"this_calculation": ["Our DFT code, LC-ωPBE single point (28 atoms, 9 k-points, spin-polarised): 22 min on 32 vCPUs (Intel Xeon).", "Our DFT code, double-range-separated hybrid single point with band energies (28 atoms, 9 k-points, bands at 9 k-points, spin-polarised): 14 min on 32 vCPUs (AMD EPYC).", "Together these used 19 vCPU-hours."]}}